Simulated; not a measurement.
{"formula": "YPd5Au2", "space_group": "I4/mmm", "property": "relaxed structure and formation energy", "method": {"name": "r²SCAN", "program": "dft", "known_error": "On alloys and other crystals with few anions or none in our tests, it missed measured formation enthalpies by 0.05 eV per atom and volumes by 1.5% on average. Its competing phases and elements may have used any of our builds. Put on one zero, their energies agreed within 0.13 meV per atom in nine of ten, but about one magnetic run in fifty ended in another state."}, "notes": ["A learned potential took the relaxation's first steps, and DFT finished it. No distortion of lower symmetry was looked for, except any that an order of spins or orbitals brings, so the crystal may be unstable against one.", "The values with spin–orbit coupling rest on a further run, with no atom moved. All the others leave it out.", "The hull is built from a list of measured and predicted phases of these elements, in the same method. Most of those were relaxed by a learned potential and then loosely by DFT, which in a few left the potential's cell as it was.", "In our tests the cohesive energies of 22 transition metals missed by 0.4 eV per atom on average, and a compound carries its elements' errors in proportion.", "The states at the Fermi level are averaged over about 0.1 eV.", "A label such as Pd1 counts that element's sites, in the structure's order.", "The formation energy is relative to hcp Y (ferromagnetic in r²SCAN, unlike the real metal; the moments lower that metal by about 40 meV per Y atom), fcc Pd (ferromagnetic in r²SCAN, unlike the real metal; the moments lower that metal by about 10 meV per Pd atom) and fcc Au."], "structure": {"cell": {"a": 4.101, "c": 15.896}, "sites": [["Y", "2a", 0, 0, 0], ["Pd", "2b", 0, 0, 0.5], ["Pd", "8g", 0, 0.5, 0.1269], ["Au", "4e", 0, 0, 0.2517]], "relaxed_in": "r²SCAN", "before_relaxation": {"source": "a calculated one from the Alexandria database", "space_group": "I4/mmm", "cell": {"a": 4.121, "c": 16.199}, "sites": [["Y", "2a", 0, 0, 0], ["Pd", "2b", 0, 0, 0.5], ["Pd", "8g", 0, 0.5, 0.1267], ["Au", "4e", 0, 0, 0.2516]]}}, "values": {"formation_energy_eV_per_atom": -0.494, "energy_above_hull_meV_per_atom": 17, "cohesive_energy_eV_per_atom": 4.43, "band_gap_eV": 0.0, "states_at_fermi_level_per_eV_per_atom": 0.35, "unenhanced_sommerfeld_coefficient_mJ_per_K2_per_mol_of_atoms": 0.82, "density_g_per_cm3": 12.61, "volume_Å3_per_atom": 16.7, "magnetic_order": "none", "formation_energy_with_spin_orbit_eV_per_atom": -0.494, "band_gap_with_spin_orbit_eV": 0.0, "states_at_fermi_level_with_spin_orbit_per_eV_per_atom": 0.35, "dimensions_of_bonding": 3, "is_polar": false, "nearest_neighbours_Å": {"Pd–Au": 2.82, "Pd–Pd": 2.88, "Y–Pd": 2.88}, "neighbours": {"Y": "12 Pd (8 at 2.88 and 4 at 2.90 Å) [cuboctahedron]", "Pd1": "8 Pd at 2.88 Å and 4 Y at 2.90 Å [cuboctahedron]", "Pd2": "4 Au (2 at 2.82 and 2 at 2.85 Å), 2 Y at 2.88 Å and 6 Pd (2 at 2.88 and 4 at 2.90 Å) [cuboctahedron]", "Au": "8 Pd (4 at 2.82 and 4 at 2.85 Å) and 4 Au at 2.90 Å [cuboctahedron]"}, "lowest_mixture_of_other_formulas": [{"formula": "YPd6Au2", "space_group": "P4_2/mnm", "share_of_atoms": 0.643, "formation_energy_eV_per_atom": -0.463, "structure_is_from": "Alexandria"}, {"formula": "YPd6Au5", "space_group": "Cmmm", "share_of_atoms": 0.214, "formation_energy_eV_per_atom": -0.391, "structure_is_from": "OQMD"}, {"formula": "Y2Pd5Au", "space_group": "Pbam", "share_of_atoms": 0.143, "formation_energy_eV_per_atom": -0.907, "structure_is_from": "Alexandria"}], "energy_above_that_mixture_meV_per_atom": 17}, "notes_on_the_results": {"notes": ["Another structure of this formula, one from Alexandria in space group Pbam, lies 10 meV per atom below the crystal. That structure has a formation energy of −0.504 eV per atom and 16.7 Å³ per atom, and is listed with 16 atoms in its primitive cell. On its own mesh of k-points, that structure's gap is zero in r²SCAN.", "No lower state came from starting with parallel spins."]}, "run_times": {"relaxation_and_ground_state": ["The learned potential PET-MAD, first guess at the structure, which DFT may not use (8 atoms): 9 s on 4 vCPUs (Intel Xeon).", "r²SCAN single point, 5 runs (8 atoms): from 7 s (243 k-points, light settings) to 16 s (800 k-points) on 4 vCPUs (AMD EPYC), summing to 52 s.", "r²SCAN relaxation (8 atoms, 400 k-points, 5 steps): 7 s on 16 vCPUs (AMD EPYC).", "r²SCAN single point with band energies (8 atoms, 400 k-points, bands at 172 k-points): 29 s on 4 vCPUs (AMD EPYC).", "r²SCAN single point with density of states (8 atoms, 147 k-points, 1,176-point k-mesh for the density of states): 16 s on 4 vCPUs (AMD EPYC).", "r²SCAN+SOC single point with density of states (8 atoms, 147 k-points, 1,176-point k-mesh for the density of states): 12 s on 16 vCPUs (AMD EPYC).", "Together these used 12 vCPU-minutes."]}}